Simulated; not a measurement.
{"subject": "Diffusion of one Rh adatom on Os(0001)", "series": ["Adatoms on Os(0001), in which the adatom changes", "Rh adatoms on metals' close-packed faces, in which the substrate's metal changes"], "substrate": "The cell has Os₆₄ and one adatom, in 10.92 × 10.92 Å at 60°, and is 22.0 Å high. It was cut from the hcp crystal (a = 2.731 Å in r²SCAN+rVV10, and r²SCAN+rVV10's c/a of 1.578), with close-packed rows along x, and its lowest 32 atoms are held. The clean slab was relaxed in each semilocal method, also from one random shake, which found nothing lower by over 0.02 eV. No other reconstruction was tried, whatever the real face does.", "method": {"r²SCAN+rVV10": "Plane-wave PAW in the DFT code, with a cutoff of 570 eV (the middle of a smooth one), 3 × 3 k-points centred on Γ, Gaussian smearing of 0.15 eV extrapolated to zero, and a dipole correction. Spin is collinear, with a free moment. Each site and saddle is converged to 0.03 eV/Å on DFT's own forces, and each saddle's DFT curvature along its path is negative or nearly zero, unless a doubt says otherwise. Forces had an SCF tolerance of 1e-6 eV an atom, which is looser than the default. Each energy had the default, and the program's search for lower electronic states.", "PBEsol": "Converged in the same way at its own lattice constant (-0.1%), with a cutoff of 420 eV. Its points began at r²SCAN+rVV10's, and it had no search of its own for other sites or paths.", "RPBE": "Converged in the same way at its own lattice constant (+1.2%), with a cutoff of 420 eV. Its points began at r²SCAN+rVV10's, and it had no search of its own for other sites or paths.", "search": "The learned potential PET-MAD-S v1.6.0, corrected to this case's 11 r²SCAN+rVV10 points, proposed the structures. From 6 unlike places it found 2 sites and traced 2 paths between sites, and 1 exchange with one surface atom, of which DFT followed the lowest if it came within about 0.6 eV of the hops. Every energy here is DFT's, but which sites a saddle joins, and the stability of each point in other directions, rest on that corrected potential. An exchange that DFT didn't follow can still end far below the adatom's lowest site.", "left_out": "The energies have no zero-point or thermal part, and no spin–orbit coupling. The cell is neutral, and the surface has no defects but those named."}, "known_errors": ["Against 87 measured barriers on flat faces, mostly of metals, r²SCAN+rVV10's median error is 26% (0.08 eV), more often too high than too low, which misses our mark of 20%. Between cases that share an adatom or a substrate and differ by over 0.1 eV, it has the right order in 169 of 186 pairs, with a mean error of 47% of the mean difference. The measurements have errors too, and those of different laboratories sometimes differ severalfold. On the 67 that all three have, the median errors are 25% in r²SCAN+rVV10, 26% in PBEsol and 19% in RPBE.", "Against 26 measured adsorption energies of metal atoms, nearly all on metals, r²SCAN+rVV10's median error is 26% (0.53 eV; always guessing the measured median gives 15%), and it binds too strongly in 21. That misses our mark of 10%.", "A harder search from other starts, begun on another potential, was made for 24 random cases of this sort. It changed none of 31 barriers by over 0.03 eV, and 2 more had a value in only one of the searches. Rearranged structures are only met by chance, and it met one over 0.1 eV below the usual search's lowest in 1 of those cases. In one its lowest site was 1.6 eV (20%) higher.", "In 15 random cases on flat metals, two more layers with a finer k-mesh and more vacuum changed barriers by a mean of 0.01 eV (2% of their mean size) and at most 0.03 eV, and adsorption energies by a mean of 0.04 eV (1% or less of their mean size) and at most 0.14 eV. In 1 case the larger cell gave no barrier. In one more the two cells' lowest sites were unlike structures, 2.8 eV apart.", "In 11 random cases on flat metals, a wider cell changed barriers by a mean of 0.01 eV (3% of their mean size) and at most 0.07 eV, and adsorption energies by a mean of 0.04 eV (1% of their mean size) and at most 0.11 eV. In one more the two cells' lowest sites were unlike structures, 1.1 eV apart."], "meanings": "An adsorption energy is from the clean slab and the free atom, and is negative where the atom binds. A barrier for hopping is the highest saddle on the lowest route that was found from the adatom's lowest site to a copy of it, less that site's energy. A structure counts as rearranged, and not as a site, if an atom of the slab has left its place, or if the adatom lies over 2 Å below where it would touch the slab from above (by covalent radii).", "energies_eV": {"barrier for hopping, in the easiest direction": {"r²SCAN+rVV10": 0.519, "PBEsol": 0.496, "RPBE": 0.448}, "adsorption energy": {"r²SCAN+rVV10": -5.349, "PBEsol": -6.136, "RPBE": -4.806}}, "agreement_between_methods": ["The barrier for hopping spans 0.071 eV among these 3 methods, or 15% of their mean size.", "The adsorption energy spans 1.330 eV among these 3 methods, or 24% of their mean size.", "They agree on the sign of each energy that more than one of them gives."], "rates_per_second": {"about": "At 25, 100, 250 and 400 °C, for crossing one copy of that saddle from the site that its barrier counts from, by transition-state theory with no tunnelling or recrossing. Every method takes r²SCAN+rVV10's prefactors, which treat the adatom alone, on a held slab, as a quantum harmonic oscillator. The prefactors haven't been checked against measurements, and an error of 0.1 eV in a barrier changes a rate 49-fold at 25 °C and 5.6-fold at 400 °C.", "hopping, in the easiest direction": {"prefactor": "3.8e12, 3.8e12, 3.8e12, 3.8e12 (from vibrations of 3.3, 3.3 and 6.3 THz at the site, and 3.0 and 6.1 THz across the saddle)", "r²SCAN+rVV10": "6.4e3, 3.7e5, 3.8e7, 4.9e8", "PBEsol": "1.6e4, 7.6e5, 6.3e7, 7.3e8", "RPBE": "1.0e5, 3.4e6, 1.8e8, 1.7e9", "fastest_over_slowest": "16, 9.1, 4.8, 3.4"}}, "routes_in_r²SCAN+rVV10": {"barrier for hopping, in the easiest direction": "Routes of this height span the whole plane. On the corrected potential one of them has 2 moves, of 1.6 and 1.6 Å, and advances by (-1.4, -2.4) Å."}, "sites_and_saddles_in_r²SCAN+rVV10": {"lowest site": {"place": "an hcp hollow (above an atom of the second layer)", "nearest_neighbours_A": "3 Os at 2.46", "height_over_the_clean_slab's_outermost_atom_A": 1.81, "most_displaced_atom_of_the_slab": "Os, by 0.15 Å", "adatom's_Bader_charge_e": -0.15, "adatom's_Hirshfeld_moment_muB": 0.0, "change_in_the_work_function_eV": -0.49, "atoms_around_the_adatom_A": "Rh 0.00 0.00 0.00; Os -1.49 -0.86 -1.76; Os 1.49 -0.86 -1.76; Os 0.00 1.72 -1.76; Os 0.00 -3.18 -1.81; Os -2.75 1.59 -1.81; Os 2.75 1.59 -1.81; Os 0.00 0.00 -3.89"}, "saddle of the hop": {"energy_over_the_lowest_site_eV": 0.519, "place": "0.3 Å from a bridge", "nearest_neighbours_A": "2 Os at 2.43, 1 Os at 2.79", "height_over_the_clean_slab's_outermost_atom_A": 1.97, "most_displaced_atom_of_the_slab": "Os, by 0.11 Å", "adatom's_Bader_charge_e": -0.09, "adatom's_Hirshfeld_moment_muB": 0.63, "cell's_moment_muB": 0.8, "change_in_the_work_function_eV": -0.53, "adatom's_rough_share_of_the_motion_along_the_path": 0.95, "atoms_around_the_adatom_A": "Rh 0.00 0.00 0.00; Os -1.46 0.29 -1.92; Os 1.46 0.29 -1.92; Os 0.00 -2.02 -1.91; Os 0.00 2.70 -1.94; Os 2.75 -2.05 -1.96; Os -2.75 -2.05 -1.96"}, "other site 1": {"energy_over_the_lowest_site_eV": 0.469, "place": "an fcc hollow (above no atom of the second layer)", "nearest_neighbours_A": "3 Os at 2.49", "height_over_the_clean_slab's_outermost_atom_A": 1.94, "most_displaced_atom_of_the_slab": "Os, by 0.10 Å", "adatom's_Bader_charge_e": -0.11, "adatom's_Hirshfeld_moment_muB": 0.56, "cell's_moment_muB": 0.76, "change_in_the_work_function_eV": -0.49, "atoms_around_the_adatom_A": "Rh 0.00 0.00 0.00; Os -1.43 0.83 -1.87; Os 1.43 0.83 -1.87; Os 0.00 -1.65 -1.87; Os -2.75 -1.59 -1.93; Os 0.00 3.17 -1.93; Os 2.75 -1.59 -1.93"}}, "clean_surface": {"work_function_eV": {"r²SCAN+rVV10": 5.48, "PBEsol": 5.47, "RPBE": 5.2}, "top_layer's_d_band_centre_from_the_Fermi_level_eV": {"r²SCAN+rVV10": {"Os": -1.7}}}, "free_atom": {"moment_muB": {"r²SCAN+rVV10": 3.0, "PBEsol": 3.0, "RPBE": 3.0}}, "run_times": ["r²SCAN+rVV10 relaxation of a bulk metal in the DFT code (2 atoms): 18 s on 8 vCPUs (AMD EPYC).", "r²SCAN+rVV10 relaxation of a clean slab (64 atoms): 483 s on 16 vCPUs (AMD EPYC).", "search for sites and paths on the learned potential PET-MAD-S v1.6.0 (65 atoms): 99 s on 8 vCPUs (Intel Xeon).", "r²SCAN+rVV10 single points that steer the search in the DFT code, 2 runs (65 atoms): 19 to 20 s each on one H100.", "search for sites and paths on the learned potential PET-MAD-S v1.6.0, corrected to the DFT points so far, 3 runs (65 atoms): 75 to 144 s each on 8 vCPUs (AMD EPYC, Intel Xeon).", "r²SCAN+rVV10 points that settle a minimum, and its search for lower states, in the DFT code, 2 runs (65 atoms): 52 to 53 s each on one H100.", "r²SCAN+rVV10 points that settle a saddle, and its search for lower states, in the DFT code (65 atoms): 48 s on one H100.", "r²SCAN+rVV10 single point of a clean slab, with the search for lower states, in the DFT code (64 atoms): 1,715 s on 16 vCPUs (Intel Xeon).", "r²SCAN+rVV10 states of a free atom in the DFT code (1 atoms): 56 s on 8 vCPUs (AMD EPYC).", "r²SCAN+rVV10 single points for the adatom's vibrations in the DFT code, 2 runs (65 atoms): 28 to 41 s each on one H100.", "PBEsol relaxation of a bulk metal in the DFT code (2 atoms): 9 s on 8 vCPUs (AMD EPYC).", "PBEsol relaxation of a clean slab, 2 runs (64 atoms): 23 to 319 s each on 16 vCPUs (AMD EPYC).", "PBEsol single point of a clean slab, with the search for lower states, in the DFT code (64 atoms): 318 s on 16 vCPUs (AMD EPYC).", "PBEsol states of a free atom in the DFT code (1 atoms): 15 s on 8 vCPUs (AMD EPYC).", "PBEsol points that settle a minimum, and its search for lower states, in the DFT code (65 atoms): 35 s on one H100.", "PBEsol points that settle a saddle, and its search for lower states, in the DFT code (65 atoms): 73 s on one H100.", "RPBE relaxation of a bulk metal in the DFT code (2 atoms): 9 s on 8 vCPUs (AMD EPYC).", "RPBE relaxation of a clean slab, 2 runs (64 atoms): 32 to 323 s each on 16 vCPUs (AMD EPYC).", "RPBE single point of a clean slab, with the search for lower states, in the DFT code (64 atoms): 361 s on 16 vCPUs (AMD EPYC).", "RPBE states of a free atom in the DFT code (1 atoms): 13 s on 8 vCPUs (AMD EPYC).", "RPBE points that settle a minimum, and its search for lower states, in the DFT code (65 atoms): 46 s on one H100.", "RPBE points that settle a saddle, and its search for lower states, in the DFT code (65 atoms): 38 s on one H100."]}